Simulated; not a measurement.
{"property": "core-level binding energies and their shifts (XPS)", "surface": "α-cristobalite SiO₂(101) with 4.9 single silanols per nm²", "species": "What this step leaves on the surface.", "step": "Oxidant's insertion, on α-cristobalite SiO₂(101) with 4.9 single silanols per nm²: first SiMe₃(NMe₂) binds at O–H and loses NMe₂ as HNMe₂; and in this step H₂O₂ puts one oxygen into the grafted atom's bond to Me", "equation": "O–SiMe₃* + H₂O₂ → O–SiMe₂(OMe)* + H₂O", "notation": "A star marks what is bound to the surface. The atoms before a grafted atom count the surface's hydrogens that its ligands have taken, and it may be bonded to more. Me is methyl and NMe₂ is dimethylamido.", "molecules": ["SiMe₃(NMe₂), (dimethylamino)trimethylsilane (DMATMS)", "H₂O₂, hydrogen peroxide"], "structure_from": "r²SCAN+rVV10 in our DFT code relaxed it, after a search with a learned potential. In that functional the step's energy is -3.82 eV, where a negative one is downhill. That doesn't show that the step occurs, and the product may have lower forms.", "series": ["Core levels after a step on α-cristobalite SiO₂(101) with 4.9 single silanols per nm²: first a precursor of Si binds at O–H and loses NMe₂ as HNMe₂; and in this step H₂O₂ puts one oxygen into the grafted atom's bond to Me, changing the rest of the precursor", "Core levels after a step on α-cristobalite SiO₂(101) with 4.9 single silanols per nm²: first SiMe₃(NMe₂) binds at O–H and loses NMe₂ as HNMe₂; and in this step a molecule puts one oxygen into the grafted atom's bond to Me, changing the molecule"], "slab": "The slab was cut from the bulk crystal, with two sheets of tetrahedra. Its lowest layers are held at the bulk's places, and their cut bonds are capped with H. Its top was annealed with the learned potential PET-MAD-S 1.6, and r²SCAN+rVV10 then chose among several forms. Here its cell has 65 O, 33 Si, 24 H and 3 C in all, on 1.63 nm², which makes 0.61 of the added species per nm².", "definition": "A binding energy is the energy that takes one electron out of that atom's core shell, with the other electrons relaxed and the nuclei held, as in the main line of an X-ray photoelectron spectrum (XPS). It counts from the clean face's vacuum level, with the substrate's own lines held where they are on the clean face, as spectra are aligned in practice. A measured spectrum counts from the sample's Fermi level, and so lies several eV lower, so it's the distances between the lines here, the substrate's included, that compare with one. A shift is this line less the other, so that a positive one is a higher binding energy. Its initial-state part is the change in the depth of the shell's Kohn–Sham level without a hole, and its final-state part is the rest, which is negative where the hole is better screened. Satellites, multiplets and vibrations are left out.", "method": "Plane-wave PAW DFT in VASP 6.6.1, in r²SCAN, HSE06 and PBEsol, all on that one structure, with a cutoff of 450 eV, real-space projectors, Gaussian smearing of 0.05 eV, the Γ point, and the Coulomb kernel cut off across the vacuum. The PAW files are O, Si_GW, H and C. Each energy is the difference of two self-consistent total energies, with and without the hole (ΔSCF). The hole is spherical and has no spin, and the rest of the core is frozen. The runs have no spin. The electron leaves the slab. Our own classical correction turns the thin slab, with a hole in every cell, into a thick solid with one hole. It treats the hole as a charge in a layered dielectric (after Komsa and Pasquarello, Phys. Rev. Lett. 110, 095505, 2013), whose permittivity is the slab's own answer to a field in r²SCAN. With a hole the bands' fillings are held, with few or no empty bands, so VASP's warnings of too few bands and of their order are expected. The energy is minimised until a step gains under 3 meV, or for at most 16 steps (twice, if those still gain over 30), in PBEsol from the ground state's orbitals, and then in each other functional from the last one's. That aims at the state which grows out of the ground state, though where the hole pulls an empty level down, electrons can drift into it. Charges are Bader's, from critic2, and count the hole's own. They're only a rough guide to a shift, since a hole makes its atom's basin swell, and the border between two atoms of one element moves easily. So a species' gain of Bader electrons overstates what the hole draws from the slab, most of all where its atom is bonded to the surface. A bond here is a distance within about 0.4 Å of the sum of two covalent radii. For H that is 0.3 Å, so a line's fragment may be named without an H that bridges to the surface.", "scale": "The calculation gives only differences, so each functional is made to match one measured line of each element, which no shift depends on: Si 2p3/2 at 107.1 eV in SiH4 gas (our estimate from the 107.3 eV that Ozaki et al., 2016 give for Si 2p, which we take for the doublet's centre); O 1s at 539.9 eV in H2O gas (as given by Ozaki et al., 2016); C 1s at 290.84 eV in CH4 gas (as given by Wang and Chong, 2025).", "known_errors": "Our lab check was on OH, water and small molecules on oxides, half of them on TiO₂. r²SCAN missed 14 measured shifts between two lines of one element in one sample by 0.30 eV on average, or 11% of their mean size (HSE06 by 0.31 eV and PBEsol by 0.29 eV), and by 1.1 at most, and had the right sign in 14 of the 14 of 0.2 eV or more. It missed 4 distances between lines of unlike elements by 0.34 eV on average, or 0.16% (HSE06 by 0.26 eV and PBEsol by 0.53 eV), and by 0.5 at most. That met our own marks. It had no case like this one, with such a species on this sort of substrate, so these values' errors may be larger. On the molecules by which we chose the PAW files, r²SCAN's shifts differed on average from those of all-electron PySCF, whose whole core relaxes, by 0.18 eV for Si (7%; 6 molecules; 0.11 eV in the final-state part alone), 0.03 eV for O (2%; 8 molecules; 0.05 eV in the final-state part alone) and 0.05 eV for C (1%; 10 molecules; 0.03 eV in the final-state part alone). In tests on a few insulators and semiconductors, a line moved by 0.03 eV on average and 0.16 at most with the holes twice as far apart, at the same coverage (21 holes, in PBEsol); by 0.03 eV on average and 0.10 at most with a thicker slab (9 holes, in PBEsol); by 0.01 eV on average and 0.08 at most with a finer k-mesh (15 holes, in PBEsol); by 0.03 eV on average and 0.13 at most with a cutoff of 600 eV and exact projectors (9 holes, in r²SCAN). Between our thin slabs of one compound, the distance of the substrate's own lines from each other varies by up to about 0.4 eV (0.7 in SrTiO₃). No shift of a surface species from a free molecule was checked against measurements, and such a one also has the error of the face's vacuum level. The lines are for this coverage, and include the field of the species in the other cells. In three PBEsol tests outside metals, a quarter of the coverage moved a line by 0.14 to 0.37 eV, or 14 to 27% of the species' change to the vacuum level. A line also depends on its structure: bonds 0.02 Å shorter moved one molecule's Hf 4f by 0.22 eV.", "substrate": {"about": "Its own lines are of a hole on one atom near the clean slab's middle, which is only 4 Å under its outermost atoms, moved by their initial-state shifts to the mean of that element's atoms there.", "binding_energy_eV": {"Si 2p3/2": {"r²SCAN": 108.64, "HSE06": 108.69, "PBEsol": 108.4}, "O 1s": {"r²SCAN": 537.97, "HSE06": 537.95, "PBEsol": 537.94}}, "electronic_permittivity_in_the_slab's_middle_in_r²SCAN": 2.2, "change_of_the_vacuum_level_from_the_clean_face's_in_r²SCAN_eV": -0.44}, "lines": [{"line": "Si 2p3/2", "atom": "Si1", "which_is": "Si in C3H9OSi, bonded to O and 2 C, and to O of the surface", "atoms_like_it_with_itself": 1, "bond_lengths_ang": {"O": [1.66], "C": [1.85, 1.85], "surface O": [1.63]}, "height_over_the_clean_face's_outermost_heavy_atom_ang": 1.3, "binding_energy_eV": {"r²SCAN": 107.33, "HSE06": 107.37, "PBEsol": 107.22}, "shifts": [{"from": "the substrate's own line", "eV": {"r²SCAN": -1.31, "HSE06": -1.32, "PBEsol": -1.18}, "initial-state_part_in_r²SCAN_eV": -1.19, "final-state_part_in_r²SCAN_eV": -0.12}, {"from": "free SiMe3(NMe2)'s Si bonded to N and 3 C", "eV": {"r²SCAN": 1.48, "HSE06": 1.49, "PBEsol": 1.36}, "initial-state_part_in_r²SCAN_eV": 1.76, "final-state_part_in_r²SCAN_eV": -0.28}], "in_r²SCAN": {"bader_charge_without_and_with_the_hole_e": [3.01, 2.57], "species'_gain_of_bader_electrons_with_the_hole": 0.2, "correction_for_the_hole's_images_already_included_eV": 2.22}}, {"line": "O 1s", "atom": "O2", "which_is": "O in C3H9OSi, bonded to C and Si", "atoms_like_it_with_itself": 1, "bond_lengths_ang": {"C": [1.43], "Si": [1.66]}, "hydrogen_bonds": ["accepted from O, 1.65 Å from the H"], "height_over_the_clean_face's_outermost_heavy_atom_ang": 1.6, "binding_energy_eV": {"r²SCAN": 538.19, "HSE06": 538.17, "PBEsol": 538.28}, "shifts": [{"from": "the substrate's own line", "eV": {"r²SCAN": 0.22, "HSE06": 0.22, "PBEsol": 0.34}, "initial-state_part_in_r²SCAN_eV": 0.14, "final-state_part_in_r²SCAN_eV": 0.08}, {"from": "free H2O2's O bonded to H and O", "eV": {"r²SCAN": -2.68, "HSE06": -2.73, "PBEsol": -2.69}, "initial-state_part_in_r²SCAN_eV": -0.9, "final-state_part_in_r²SCAN_eV": -1.78}], "in_r²SCAN": {"bader_charge_without_and_with_the_hole_e": [-1.38, -0.78], "species'_gain_of_bader_electrons_with_the_hole": 0.1, "correction_for_the_hole's_images_already_included_eV": 2.24}}, {"line": "C 1s", "atom": "C3", "which_is": "C in C3H9OSi, bonded to 3 H and Si", "atoms_like_it_with_itself": 2, "bond_lengths_ang": {"H": [1.09, 1.09, 1.09], "Si": [1.85]}, "height_over_the_clean_face's_outermost_heavy_atom_ang": 1.6, "binding_energy_eV": {"r²SCAN": 289.87, "HSE06": 289.91, "PBEsol": 289.9}, "shifts": [{"from": "free SiMe3(NMe2)'s C bonded to 3 H and Si", "eV": {"r²SCAN": 0.2, "HSE06": 0.21, "PBEsol": 0.16}, "initial-state_part_in_r²SCAN_eV": 0.71, "final-state_part_in_r²SCAN_eV": -0.51}], "in_r²SCAN": {"bader_charge_without_and_with_the_hole_e": [-0.78, -1.43], "species'_gain_of_bader_electrons_with_the_hole": 0.07, "range_of_the_like_atoms'_initial-state_shifts_from_this_one_eV": [0.0, 0.13], "correction_for_the_hole's_images_already_included_eV": 2.24}}, {"line": "C 1s", "atom": "C4", "which_is": "C in C3H9OSi, bonded to 3 H and O", "atoms_like_it_with_itself": 1, "bond_lengths_ang": {"H": [1.09, 1.09, 1.09], "O": [1.43]}, "height_over_the_clean_face's_outermost_heavy_atom_ang": 2.1, "binding_energy_eV": {"r²SCAN": 292.22, "HSE06": 292.25, "PBEsol": 292.13}, "shifts": [{"from": "free SiMe3(NMe2)'s C bonded to 3 H and Si", "eV": {"r²SCAN": 2.55, "HSE06": 2.56, "PBEsol": 2.39}, "initial-state_part_in_r²SCAN_eV": 2.69, "final-state_part_in_r²SCAN_eV": -0.14}], "in_r²SCAN": {"bader_charge_without_and_with_the_hole_e": [0.47, -0.59], "species'_gain_of_bader_electrons_with_the_hole": 0.07, "correction_for_the_hole's_images_already_included_eV": 2.28}}, {"line": "O 1s", "atom": "O5", "which_is": "surface O bonded to Si, and to Si of the species", "atoms_like_it_with_itself": 1, "bond_lengths_ang": {"Si": [1.6], "species Si": [1.63]}, "height_over_the_clean_face's_outermost_heavy_atom_ang": -0.3, "binding_energy_eV": {"r²SCAN": 537.67, "HSE06": 537.62, "PBEsol": 537.66}, "shifts": [{"from": "the substrate's own line", "eV": {"r²SCAN": -0.3, "HSE06": -0.33, "PBEsol": -0.29}, "initial-state_part_in_r²SCAN_eV": -0.23, "final-state_part_in_r²SCAN_eV": -0.07}], "in_r²SCAN": {"bader_charge_without_and_with_the_hole_e": [-1.64, -0.92], "correction_for_the_hole's_images_already_included_eV": 2.07}}], "agreement_of_the_functionals": {"shifts_whose_sign_they_agree_on": 7, "shifts_whose_sign_they_disagree_on": 0, "their_mean_span": "0.10 eV, or 8% of the shifts' mean size"}, "clean_face's_top_atoms'_binding_energies_in_r²SCAN_eV": ["O bonded to H and Si, 0.3 Å deep: 538.52", "Si bonded to 4 O, 1.4 Å deep: 108.74", "O bonded to 2 Si, 1.3 Å deep: 538.13", "Si bonded to 4 O, 1.8 Å deep: 108.64", "O bonded to 2 Si, 1.9 Å deep: 538.04", "Si bonded to 4 O, 2.3 Å deep: 108.73", "O bonded to 2 Si, 2.9 Å deep: 537.98", "Si bonded to 4 O, 2.9 Å deep: 108.63"], "structure": {"about": "In Å, with z along the outward normal. The atoms with lines are numbered, and the rest of the species and the slab's nearest atoms follow.", "cell_ang": [[12.857, 0.0, 0.0], [-2.052, 12.692, 0.0], [0.0, 0.0, 22.0]], "atoms": ["Si1 0.00 0.00 0.00", "O2 0.58 1.51 0.35", "C3 -1.81 0.03 0.36", "C4 1.88 1.81 0.87", "O5 0.21 -0.21 -1.61", "H 2.05 2.88 0.74", "H 1.91 1.58 1.94", "H 2.66 1.25 0.35", "H -2.01 0.15 1.42", "H -2.29 -0.90 0.03", "H -2.30 0.85 -0.17", "C 0.96 -1.28 0.92", "H 0.62 -2.28 0.64", "H 0.84 -1.18 2.00", "H 2.03 -1.22 0.69", "Si 0.05 -0.86 -3.06", "H 0.10 2.71 -0.68", "O 3.80 0.01 -1.24", "H -2.38 3.11 -1.33", "O 0.61 0.21 -4.14", "O -0.33 3.42 -1.21", "O 0.90 -2.23 -3.14", "H 3.75 -0.96 -1.28", "O -1.48 -1.28 -3.39", "O -3.31 3.03 -1.59", "O -2.79 0.93 -3.15", "O -3.98 -1.41 -2.59", "O 2.60 1.60 -3.00", "Si 3.94 0.76 -2.67", "Si 1.42 1.62 -4.11", "Si -3.58 2.34 -3.05"]}, "run_times": ["the ground state of a slab in VASP, in PBEsol and then r²SCAN and then HSE06, with its answer to a field (125 atoms): 1,431 s on 16 vCPUs (AMD EPYC).", "a core hole of a slab in VASP, in PBEsol and then r²SCAN and then HSE06, 5 runs (125 atoms): 719 to 1,983 s each on 16 vCPUs (AMD EPYC)."]}